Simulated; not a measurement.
{"formula": "Sm3SbO7", "space_group": "Cmcm", "property": "elastic stiffness", "method": {"name": "r²SCAN, from the stresses under strains of about 1% with the atoms relaxed, at 0 K", "program": "our DFT code", "known_error": "In our tests of r²SCAN on semiconductors and insulators without moments, the bulk modulus was typically 6% from the measured one (167 crystals), and the shear modulus 4%, mostly too high (57)."}, "notes": ["The constants are the independent ones, in Voigt's notation, with x along a and y in the plane of a and b.", "The first three moduli are a polycrystal's, as Hill's means of Reuss's and Voigt's bounds, and they give the sound speeds and the Debye temperature. The hydrostatic bulk modulus is a single crystal's, in the limit of zero pressure. The minimum conductivity is Cahill's estimate of what vibrations alone would carry in the same solid fully disordered, at high temperature, and isn't the crystal's.", "An elastically stable crystal can still have unstable vibrations.", "With 4f held in the core, any softening from those electrons' order or their response to a strain is left out. In our tests on 19 such crystals of trivalent lanthanides, eight of them elements, the bulk modulus was typically 4% from the measured one.", "The values leave out spin–orbit coupling.", "The remaining notes are on the crystal's structure and ground state.", "Sm is calculated as trivalent, with its 4f electrons held in the core, so their moment and levels are left out. Its PAW file is pslibrary's, regenerated with an added f projector that was set by agreement with VASP.", "Sm's empty 4f level may really lie below the conduction band, and narrow the gap.", "The gap in r²SCAN is usually too narrow, unless a real 4f level lies inside it.", "The ground state's values with spin–orbit coupling are our DFT code's without it, plus the changes that VASP finds in r²SCAN, since our DFT code can't add it with our PAW files that hold 4f electrons in the core."], "values": {"bulk_modulus_GPa": 165, "shear_modulus_GPa": 89.0, "young_modulus_GPa": 226, "poisson_ratio": 0.27, "elastically_stable": true, "elastic_constants_GPa": {"C11": 253, "C12": 102, "C13": 103, "C22": 284, "C23": 122, "C33": 300, "C44": 105, "C55": 89.3, "C66": 83.4}, "density_g_per_cm3": 7.36, "hydrostatic_bulk_modulus_GPa": 164, "bulk_modulus_bounds_GPa": [164, 166], "shear_modulus_bounds_GPa": [88.6, 89.4], "universal_anisotropy_index": 0.06, "bulk_over_shear_modulus": 1.85, "young_moduli_along_x_y_z_GPa": [202, 218, 231], "linear_compressibilities_along_x_y_z_per_TPa": [2.5, 1.89, 1.7], "longitudinal_sound_speed_km_per_s": 6.21, "transverse_sound_speed_km_per_s": 3.48, "mean_sound_speed_km_per_s": 3.87, "debye_temperature_K": 478, "minimum_lattice_thermal_conductivity_W_per_m_K": 1.3}, "structure": {"cell": {"a": 7.566, "b": 10.726, "c": 7.614}, "sites": [["Sm", "4a", 0, 0, 0], ["Sm", "8g", 0.2338, 0.2667, 0.25], ["Sb", "4b", 0, 0.5, 0], ["O", "4c", 0, 0.1353, 0.25], ["O", "4c", 0, 0.4362, 0.25], ["O", "4c", 0, 0.8703, 0.25], ["O", "16h", 0.1925, 0.3772, 0.5289]], "relaxed_in": "r²SCAN", "starting_structure": "a calculated one from the Materials Project"}, "ground_state": {"method": "r²SCAN", "program": "our DFT code", "energy_above_hull_meV_per_atom": 0, "magnetic_order_without_4f_moments": "none"}, "run_times": {"this_property": ["Our DFT code, r²SCAN relaxation in a fixed cell for the elastic constants, 6 runs (22 atoms, 60 k-points): from 15 s (4 steps) to 20 s (5 steps) on 16 vCPUs (AMD EPYC), summing to 1.8 min."]}}